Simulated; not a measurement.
{"step": "Ta(CH3)Cl* → TaCl* + CH3*", "face": "TaSi₂(10-12)", "about": "Part of a network of reactions for the thermal atomic layer deposition of TaSi2 on itself. The slab was cut from the crystal at rev-vdW-DF2's lattice (a = 4.800, c = 6.586 Å), and is 7.6 Å thick, with its lowest 52% of atoms held and Si outermost. In rev-vdW-DF2 it had the lowest surface energy of 24 endings of 6 low-index faces that aren't polar, each in its smallest cell, at chemical potentials midway between those of the film's equilibria with its two neighbouring solids. In rev-vdW-DF2's tests of this slab with Cl, CO and an adatom, a finer k-mesh than the energies' moved an energy of adsorption by up to 0.009 eV (0.6%), a wider cell (where the site was the same) by 0.01 eV (0.7%), and more held layers by 0.06 eV (3.8%), where the percentages are of those energies' mean size.", "method": "Plane-wave PAW DFT in our DFT code. rev-vdW-DF2 made the structures and vibrations, from starts that learned potentials proposed, and r²SCAN+rVV10, optB88-vdW and RPBE are single points on those structures. optB88-vdW is close kin to rev-vdW-DF2, so their agreement shows little, and RPBE has no dispersion, so it binds large fragments too weakly. A star marks what is adsorbed. Each fragment is alone in its cell on a clean face, where a film that grows is crowded and rough. Energies are electronic, with no zero-point energy unless they say so. The slab is Ta27Si60, with its lowest 45 atoms held, in a cell of 1.53 nm² by 25 Å, with a dipole correction. Its k-mesh is 2×2 shifted for structures and 3×3 shifted for energies, which are extrapolated from a Gaussian smearing of 0.2 eV. Each energy had a search for lower electronic states. rev-vdW-DF2's also tested for a magnet, and the other methods have spin only where it found one. Wavenumbers are with the slab held still, so by the reduced mass the stretch of a bond to one of its atoms is too low, by up to about half where that atom is much the lighter. Reactants and products are each at their lowest found, and apart, from runs that aren't among those timed here. Atoms count as bonded within 1.22 times the sum of their covalent radii plus 0.1 Å, and hollows of different stacking aren't told apart.", "search": "The learned potential PET-MAD began 18 scans and 40 guesses with the bonds half made, and refined the lowest, which it also tried at 24 other places. Another learned potential climbed from 32 copies of the lowest tops. DFT tried 2 of the lowest paths, and a lower one may exist. Moves between sites and conformers are taken to be faster than the step. One calculator jumped between all these structures, which is the likely cause of any warning on its trajectory's energy.", "known_errors": ["Against 15 barriers of small molecules on Ru, Rh, Ir and NiAl, derived from measurements (three are those of functionals that match molecular beams, one of them RPBE), the mean absolute error was 0.41 eV (46% of the mean size) in rev-vdW-DF2, 0.50 (55%) in r²SCAN+rVV10, 0.35 (39%) in optB88-vdW and 0.16 (18%) in RPBE. On average rev-vdW-DF2 put the 7 from the gas 0.56 eV (77%) too low, the 5 splittings on the surface 0.29 eV (31%) too low and the 3 recombinations 0.28 eV (22%) too high. In rev-vdW-DF2, 29 differences between them of over 0.2 eV (0.87 on average) were 58% off, and 86% had the right sign. So rev-vdW-DF2 missed our pass mark (0.2 eV and 25%, with differences under 50% off and 85% right in sign). RPBE met it. Trends between faces are barely tested. No measured case had a halogen, a precursor or a large ligand, or was on Mo or a silicide.", "In all 26 whole reactions that were checked against tabulated enthalpies (of metal halides, carbonyls and RuO₄), all four methods put the way from the gaseous precursor to the film too far uphill, by a mean 1.6 to 1.9 eV a molecule (47% to 57% of the mean size). Their spread doesn't show this error, and how it's shared among the steps is unknown.", "A random 162 steps were searched again on PET-MAD alone, about three times as hard and from another seed. In rev-vdW-DF2 its top was over 0.1 eV lower (about 14% of a typical barrier) in 24, and that much higher in 11. Only 10 of the lower ones were converged saddles that lead to the products, and those were at most 0.5 eV lower.", "As a test of the program alone, VASP made r²SCAN+rVV10 single points on the same structures for 1099 steps of smaller fragments without spin. Its barriers differed from our DFT code's by a mean 0.004 eV (0.6% of their mean size), and by at most 0.03."], "outcome": "The top is a saddle that was converged on DFT's forces, with a negative curvature along its mode. DFT relaxations from its two sides gave the structures before and after it. Those could stop at 0.05 eV/Å, so either may be a shelf and no true minimum.", "top_above_the_reactants_eV": {"rev-vdW-DF2": 0.51, "r²SCAN+rVV10": 0.61, "optB88-vdW": 0.48, "RPBE": 0.43, "range": "0.18 eV, 35% of their mean size (0.13 eV without RPBE)"}, "reaction_energy_eV": {"rev-vdW-DF2": -0.47, "r²SCAN+rVV10": -0.57, "optB88-vdW": -0.45, "RPBE": -0.51, "range": "0.12 eV, 24% of their mean size (0.12 eV without RPBE)", "signs": "agree"}, "rates": {"about": "By transition-state theory, at kT/h over the highest in free energy of the top and the two sides, with no tunnelling, diffusion or count of equivalent paths. Where two fragments meet, a constant is per site, and is to be multiplied by both coverages. The adsorbate's atoms vibrate harmonically on a rigid slab, with imaginary modes and those under 50 cm⁻¹ raised to that, which understates the entropy of what is loosely bound.", "°C": [200, 300, 400], "forward": {"rev-vdW-DF2_zero_point_change_to_the_top_eV": -0.02, "rev-vdW-DF2_prefactor_over_the_top_at_300_°C_per_s": "1.1e+13", "log10_rate_constant_per_s": {"rev-vdW-DF2": [7.8, 8.7, 9.4], "r²SCAN+rVV10": [6.6, 7.8, 8.6], "optB88-vdW": [8.1, 9.0, 9.6], "RPBE": [8.6, 9.4, 10.0], "range": [2.0, 1.6, 1.4], "range_without_RPBE": [1.5, 1.2, 1.0]}}, "backward": {"rev-vdW-DF2_zero_point_change_to_the_top_eV": -0.03, "rev-vdW-DF2_prefactor_over_the_top_at_300_°C_per_s": "9.0e+12", "log10_rate_constant_per_s": {"rev-vdW-DF2": [2.9, 4.7, 5.9], "r²SCAN+rVV10": [0.7, 2.9, 4.4], "optB88-vdW": [3.4, 5.1, 6.3], "RPBE": [3.2, 4.9, 6.1], "range": [2.7, 2.2, 1.9], "range_without_RPBE": [2.7, 2.2, 1.9]}}}, "in_rev-vdW-DF2": {"apart": {"Ta(CH3)Cl*": "Ta to 4 Si and 2 Ta; C to 1 Ta; H to 1 Ta", "TaCl*": "Ta to 5 Si and 2 Ta", "CH3*": "C to 1 Si and 1 Ta; H to 1 Ta"}, "along_the_path": {"before": {"eV_against_the_top_on_the_structures_mesh": -0.48, "parting_Ta1–C2_Å": 2.23, "bonded": "Ta to 4 Si and 2 Ta; C to 1 Ta; H to 1 Ta"}, "top": {"eV_against_the_top_on_the_structures_mesh": 0.0, "parting_Ta1–C2_Å": 3.59, "bonded": "Ta to 5 Si and 2 Ta; C to 1 Ta"}, "after": {"eV_against_the_top_on_the_structures_mesh": -0.43, "parting_Ta1–C2_Å": 4.27, "bonded": "Ta to 5 Si and 2 Ta; C to 1 Si and 1 Ta; H to 1 Ta"}}, "at_the_top": {"bonds_to_the_slab_Å": {"Ta1–Si(s)": [2.55, 2.58, 2.65, 2.69, 2.72], "Ta1–Ta(s)": [3.18, 3.23], "C2–Ta(s)": [2.35]}, "own_bonds_Å": {"C2–H3": 1.11, "C2–H4": 1.1, "C2–H5": 1.1, "Ta1–Cl6": 2.3}, "bader_charge_e": 0.12, "bader_charges_e": {"Ta1": 1.14, "C2": -0.44, "H3": -0.02, "H4": 0.01, "H5": 0.0, "Cl6": -0.57}, "work_function_eV": {"clean": 4.94, "with_it": 4.98}, "d_band_centre_of_the_bonded_atoms_when_clean_eV": 0.62, "largest_move_of_a_slab_atom_Å": 0.27, "wavenumbers_cm-1": "71i 48 65 99 106 133 142 213 357 365 599 622 1177 1356 1401 2835 2934 2990", "structure_Å": "Ta1 0.00 0.00 0.92; C2 0.93 3.38 1.66; H3 1.72 4.10 2.00; H4 -0.03 3.82 1.99; H5 1.13 2.48 2.26; Cl6 0.24 -0.27 3.19; Si(s) -0.18 0.22 -1.64; Ta(s) -2.60 -0.75 -0.76; Ta(s) 0.62 2.79 -0.59; Si(s) 1.66 -1.40 -0.67; Si(s) -0.78 -2.43 -0.02; Si(s) 2.32 0.88 -0.02; Si(s) -1.82 1.60 0.11"}}, "run_times": ["a search for a fragment's poses with the learned potential PET-MAD (93 atoms): 532 s on 16 vCPUs (AMD EPYC).", "a search for a step's saddles with the learned potential PET-MAD (93 atoms): 1,046 s on 16 vCPUs (AMD EPYC).", "rev-vdW-DF2 search for a saddle and its ends in our DFT code, with the learned potential PET-MAD choosing the steps (93 atoms): 1,442 s on 16 vCPUs (AMD EPYC).", "rev-vdW-DF2 relaxation of a slab in our DFT code (87 atoms): 36 s on 16 vCPUs (AMD EPYC).", "rev-vdW-DF2 single point on a slab in our DFT code, with a search for lower electronic states, 3 runs (87 to 93 atoms): 24 to 477 s each on 16 vCPUs (AMD EPYC, Intel Xeon).", "r²SCAN+rVV10 single point on a slab in our DFT code, with a search for lower electronic states, 2 runs (87 to 93 atoms): 135 to 339 s each on 16 vCPUs (AMD EPYC).", "optB88-vdW single point on a slab in our DFT code, with a search for lower electronic states, 2 runs (87 to 93 atoms): 43 to 140 s each on 16 vCPUs (AMD EPYC).", "RPBE single point on a slab in our DFT code, with a search for lower electronic states, 2 runs (87 to 93 atoms): 48 to 285 s each on 16 vCPUs (AMD EPYC, Intel Xeon).", "searches for saddles and their ends with a learned potential, and not DFT (93 atoms): 33 s on one shared H100.", "rev-vdW-DF2 force constants of an adsorbate by finite differences in our DFT code (93 atoms): 2,717 s on 16 vCPUs (Intel Xeon)."]}